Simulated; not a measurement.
{"formula": "Ta2NbC3", "space_group": "Immm", "property": "relaxed structure and formation energy", "method": {"name": "r²SCAN", "program": "dft", "known_error": "On alloys and other crystals with few anions or none in our tests, it missed measured formation enthalpies by 0.05 eV per atom and volumes by 1.5% on average. Its competing phases and elements may have used any of our builds. Put on one zero, their energies agreed within 0.13 meV per atom in nine of ten, but about one magnetic run in fifty ended in another state."}, "notes": ["A learned potential took the relaxation's first steps, and DFT finished it. No distortion of lower symmetry was looked for, except any that an order of spins or orbitals brings, so the crystal may be unstable against one.", "The values with spin–orbit coupling rest on a further run, with no atom moved. All the others leave it out.", "The hull is built from a list of measured and predicted phases of these elements, in the same method. Most of those were relaxed by a learned potential and then loosely by DFT, which in a few left the potential's cell as it was.", "In our tests the cohesive energies of 22 transition metals missed by 0.4 eV per atom on average, and a compound carries its elements' errors in proportion.", "The states at the Fermi level are averaged over about 0.1 eV.", "A label such as C1 counts that element's sites, in the structure's order.", "The formation energy is relative to bcc Ta, bcc Nb and graphite.", "Our list of phases has no other structure of this formula, so none was compared."], "values": {"formation_energy_eV_per_atom": -0.674, "energy_above_hull_meV_per_atom": 13, "cohesive_energy_eV_per_atom": 8.21, "band_gap_eV": 0.0, "states_at_fermi_level_per_eV_per_atom": 0.31, "unenhanced_sommerfeld_coefficient_mJ_per_K2_per_mol_of_atoms": 0.72, "density_g_per_cm3": 12.17, "volume_Å3_per_atom": 11.16, "magnetic_order": "none", "formation_energy_with_spin_orbit_eV_per_atom": -0.668, "band_gap_with_spin_orbit_eV": 0.0, "states_at_fermi_level_with_spin_orbit_per_eV_per_atom": 0.31, "dimensions_of_bonding": 3, "is_polar": false, "nearest_neighbours_Å": {"Ta–C": 2.22, "Nb–C": 2.23}, "neighbours": {"Ta": "6 C (2 at 2.22 and 4 at 2.23 Å), 7 Ta (1 at 3.13, 2 at 3.16 and 4 at 3.17 Å) and 5 Nb (4 at 3.15 and 1 at 3.18 Å) [TaC₆ octahedron]", "Nb": "6 C (2 at 2.23 and 4 at 2.25 Å), 10 Ta (8 at 3.15 and 2 at 3.18 Å) and 2 Nb at 3.16 Å [NbC₆ octahedron]", "C1": "4 Ta at 2.22 Å and 2 Nb at 2.23 Å", "C2": "4 Ta at 2.23 Å and 2 Nb at 2.25 Å"}, "lowest_mixture_of_other_formulas": [{"formula": "TaNbC2", "space_group": "P6_3/mmc", "share_of_atoms": 0.667, "formation_energy_eV_per_atom": -0.686, "structure_is_from": "our own calculations"}, {"formula": "TaC", "space_group": "Fm-3m", "share_of_atoms": 0.333, "formation_energy_eV_per_atom": -0.688, "structure_is_from": "the Materials Project"}], "energy_above_that_mixture_meV_per_atom": 13}, "structure": {"cell": {"a": 3.159, "b": 4.468, "c": 9.486}, "sites": [["Ta", "4i", 0, 0, 0.3349], ["Nb", "2a", 0, 0, 0], ["C", "2d", 0.5, 0, 0.5], ["C", "4j", 0.5, 0, 0.1697]], "relaxed_in": "r²SCAN", "before_relaxation": {"source": "a calculated one from the Alexandria database", "space_group": "Immm", "cell": {"a": 3.181, "b": 4.475, "c": 9.538}, "sites": [["Ta", "4i", 0, 0, 0.3352], ["Nb", "2a", 0, 0, 0], ["C", "2d", 0.5, 0, 0.5], ["C", "4j", 0.5, 0, 0.1702]]}}, "notes_on_the_results": {"notes": ["Through its 6 C, Ta shares edges with 7 Ta and 5 Nb, and corners with 4 Ta (Ta–C–Ta 178 to 180°) and 2 Nb. Through its 6 C, Nb shares edges with 10 Ta and 2 Nb, and corners with 4 Ta and 2 Nb (Nb–C–Nb 180°).", "The relaxed crystal is itself among the listed phases, one from Alexandria.", "No lower state came from starting with parallel or opposed spins."]}, "run_times": {"relaxation_and_ground_state": ["r²SCAN single point, 8 runs: from 6 s (6 atoms, 135 k-points, spin-polarised) to 18 s (12 atoms, 240 k-points, spin-polarised, light settings) on 4 vCPUs (AMD EPYC), summing to 77 s.", "r²SCAN single point, 3 runs (12 atoms, spin-polarised, light settings): from 7 s (240 k-points) to 10 s (288 k-points) on 16 vCPUs (AMD EPYC), summing to 26 s.", "r²SCAN relaxation (6 atoms, 540 k-points, 5 steps): 10 s on 4 vCPUs (AMD EPYC).", "r²SCAN relaxation (6 atoms, 1,296 k-points, 4 steps): 9 s on 16 vCPUs (AMD EPYC).", "r²SCAN single point with band energies (6 atoms, 648 k-points, bands at 478 k-points): 14 s on 4 vCPUs (AMD EPYC).", "r²SCAN single point with density of states (6 atoms, 243 k-points, 1,944-point k-mesh for the density of states): 8 s on 4 vCPUs (AMD EPYC).", "r²SCAN+SOC single point with density of states (6 atoms, 243 k-points, 1,944-point k-mesh for the density of states): 12 s on 16 vCPUs (AMD EPYC).", "Together these used 20 vCPU-minutes."]}}